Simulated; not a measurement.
{"formula": "AgC3O5N5", "space_group": "P2_1/c", "property": "Bader charges", "method": {"name": "r²SCAN, with Bader's analysis of the density", "program": "our DFT code", "known_error": "In our tests on over 100 crystals, our DFT code's and VASP's mean charges of an element differed by 0.01 e in the median, and by about 0.3 e at most, in perchlorates, where our DFT code's match a calculation with all the electrons."}, "notes": ["Sites are numbered by element in the order of the structure's list, and are given only where an element's atoms differ by 0.05 e or more.", "A Bader charge is not an oxidation state: in a salt it's usually smaller, and in an alloy it also counts how the atoms share the space.", "Our own script averages the atoms' charges, and gives any maximum of the density on a bond between two like atoms of a non-metal or metalloid to those atoms.", "The remaining notes are on the crystal's structure and ground state.", "r²SCAN puts Cu's and Ag's filled d levels too high, so such a compound's gap is typically 0.8 to 1.5 eV too narrow, and can close."], "structure": {"cell": {"a": 10.09, "b": 5.091, "c": 14.322, "beta": 103.53}, "sites": [["Ag", "4e", 0.1285, 0.1582, 0.1314], ["C", "4e", 0.2149, 0.5266, 0.3564], ["C", "4e", 0.3201, 0.1505, 0.8413], ["C", "4e", 0.4531, 0.2052, 0.9017], ["O", "4e", 0.0546, 0.66, 0.7954], ["O", "4e", 0.0969, 0.6635, 0.4681], ["O", "4e", 0.1786, 0.6768, 0.2042], ["O", "4e", 0.2292, 0.1791, 0.9966], ["O", "4e", 0.4241, 0.0526, 0.2781], ["N", "4e", 0.1456, 0.6885, 0.2831], ["N", "4e", 0.1771, -0.008, 0.9428], ["N", "4e", 0.3056, 0.1994, 0.2656], ["N", "4e", 0.4714, 0.5977, 0.5139], ["N", "4e", 0.4882, 0.6112, 0.1387]], "relaxed_in": "r²SCAN", "starting_structure": "a measured one from the Crystallography Open Database"}, "values": {"mean_charges_e": {"Ag": 0.81, "C": 0.88, "O": -0.48, "N": -0.21}, "charges_of_unlike_sites_e": {"C1": 0.9, "C2": 0.68, "C3": 1.07, "O1": -0.53, "O2": -0.51, "O3": -0.53, "O4": -0.53, "O5": -0.33, "N1": 0.23, "N2": 0.2, "N3": -0.56, "N4": -0.46, "N5": -0.44}, "mean_basin_volumes_Å3": {"Ag": 20.3, "C": 7.7, "O": 14.5, "N": 11.3}}, "ground_state": {"method": "r²SCAN", "program": "our DFT code", "energy_above_hull_meV_per_atom": 906, "magnetic_order": "none"}, "notes_on_the_results": {"notes": ["The basins leave out 4% of the cell, where the density is under 0.001 electrons per bohr³."]}, "run_times": {"this_property": ["Our DFT code, r²SCAN single point with Bader charges (56 atoms, 60 k-points): 40 s on 16 vCPUs (AMD EPYC)."]}}